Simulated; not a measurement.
{"formula": "ZrTi3Zn8", "space_group": "P3m1", "property": "magnetic ground state among collinear orders", "method": {"name": "r²SCAN", "program": "dft", "known_error": "On metals with no moment on V to Ni or in an f shell in our tests, it told rightly whether a magnet has a net moment or is an antiferromagnet in 4 of 7, gave moments to 7 of 18 that have no magnetic order, and made weak magnets' moments several times too large. Its competing phases and elements may have used any of our builds. Put on one zero, their energies agreed within 0.13 meV per atom in nine of ten, but about one magnetic run in fifty ended in another state."}, "notes": ["The moments are spins alone, and a site's is that within a sphere whose radius is about 0.4 of its atom's shortest bond.", "A label such as Ti1 counts that element's sites, in the structure's order.", "r²SCAN can give a metal moments that are too large, or that the real one lacks, and can choose the wrong order."], "caution": "Some of these results are doubtful; see the notes after them.", "values": {"magnetic_order": "ferromagnetic", "kind_of_order_is_decided_in_this_method": true, "net_moment_μB_per_formula_unit": 5.34, "magnetisation_T": 0.34, "site_moments_μB": {"Zr": 0.5, "Ti1": 1.15, "Ti2": 1.11, "Ti3": 1.29}, "spin_polarisation_at_fermi_level_percent": -5, "list_of_orders": [{"order": "parallel spins", "energy_meV_per_magnetic_atom": 0}, {"order": "spins opposed in none of the Ti2–Ti3 pairs at 2.98 Å, all of the Ti1–Zr pairs at 3.05 Å, none of the Ti1–Ti2 pairs at 3.11 Å and none at 5.95 Å (0.2 μB on Zr)", "energy_meV_per_magnetic_atom": 14.5}, {"order": "spins opposed in all of the Ti2–Ti3 pairs at 2.98 Å, none of the Ti1–Zr pairs at 3.05 Å, none of the Ti1–Ti2 pairs at 3.11 Å and none at 5.95 Å", "energy_meV_per_magnetic_atom": 35}]}, "structure": {"cell": {"a": 5.074, "c": 8.198}, "sites": [["Zr", "1a", 0, 0, 0], ["Ti", "1a", 0, 0, 0.3723], ["Ti", "1b", "1/3", "2/3", 0.5008], ["Ti", "1b", "1/3", "2/3", 0.8642], ["Zn", "1c", "2/3", "1/3", 0.4364], ["Zn", "1c", "2/3", "1/3", 0.9349], ["Zn", "3d", 0.4954, 0.5046, 0.1887], ["Zn", "3d", 0.8377, 0.1623, 0.6821]], "relaxed_in": "r²SCAN", "starting_structure": "a calculated one from the Alexandria database"}, "ground_state": {"method": "r²SCAN", "program": "dft", "energy_above_hull_meV_per_atom": 4}, "notes_on_the_results": {"notes": ["By their coarse meshes of k-points, the list's energies can be several meV off.", "The polarisation is averaged over about 0.1 eV, and is negative since it favours the minority spin.", "This is the lowest state found from 34 collinear starts. The list's distances and energies, per Ti, are from rougher runs with fewer k-points, on the structure relaxed from parallel spins. With the two compared states relaxed and with the full k-points, the best other state lies 15.1 meV per Ti higher. The list leaves out further states, from +47 up."]}}